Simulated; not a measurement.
{"material": "amorphous Si₆₃C₂₃H₁₄ at 2.222 g/cm³", "family": "covalent amorphous films", "design": {"base": "Si", "second": "H", "second_percent": 14, "third": "C", "third_percent": 23, "fourth": null, "fourth_percent": 0, "packing": 94}, "nominal_atomic_percent": {"C": 23.0, "H": 14.0, "Si": 63.0}, "method": "One cell of this glass, which learned potentials quenched from the melt and DFT then relaxed. One cell's values scatter about the glass's. Springs hindered gas molecules from forming while it was hot, and where there is Si they also hinder any O from bonding to C or H. The density is an input. So fast a quench leaves far more dangling bonds than a real film has, and the composition may really crystallise or unmix. VASP then calculated the cells in r²SCAN+rVV10 at one k-point, without spin. A cell counts as relaxed if no force is over 0.15 eV/Å. A learned potential proposes how the ions follow a strain or a field, and directions in which it slides are pinned. That can leave one cell's modulus a fifth too high. The moduli are Voigt's averages, an upper bound. Neighbours are counted within 0.4 Å of the sum of their covalent radii but not across four-membered rings, and their means are over the atoms other than hydrogen. The mean bond length averages each kind of bond's median, and leaves out bonds to hydrogen. The formation energy is from the elements' crystals and molecules, whose runs had their own cutoff and k-meshes, with no correction. The electrons' responses are plain r²SCAN's. The spectrum is of independent electrons on a finer mesh, with the empty bands raised by HSE06's shift. The index is at 633 nm, from ε∞ in a finite field, with that spectrum's dispersion. A defect's absorption can pull a cell's index below √ε∞.", "check_against_measurements": {"summary": "Against measurements on deposited films, at their measured densities, this method's mean error, and its root-mean-square error in a change, were: Young's modulus 15% high and 31% (9 cases, and 4 with no value); index 31% high and 76% (10 cases, and 7 with no value); dielectric constant κ 4% low and 23% (13 cases, and 1 with no value). Over amorphous materials of all sorts, they were 1% high and 2% for 50 bond lengths, and 1% high and 13% for 53 coordination numbers. The index did no better than predicting no change. No formation energy or thermal conductivity was compared.", "properties": {"Young's modulus": {"bar": "missed, with an error in a change of 31%, against a bar of 22% and 143% for predicting no change", "least_change_taken_as_resolved": "37%"}, "dielectric constant κ": {"bar": "missed, with an error in a change of 23%, against a bar of 15% and 40% for predicting no change", "least_change_taken_as_resolved": "27%"}, "mean bond length": {"bar": "missed, with an error in a change of 2.7% among films, against a bar of 2% and 22% for predicting no change", "least_change_taken_as_resolved": "4%"}, "mean coordination number": {"bar": "missed, with an error in a change of 13% (15% among films), against a bar of 10% and 69% for predicting no change", "least_change_taken_as_resolved": "17%"}}, "failed": {"refractive index": "an error in a change of 76%, against a bar of 3.5% and 18% for predicting no change"}}, "atoms_in_the_cell": {"C": 26, "H": 16, "Si": 71}, "density_g_per_cm3": 2.222, "youngs_modulus_gpa": 121.321, "mean_coordination": 3.897, "mean_bond_length_angstrom": 2.123, "formation_energy_ev_per_atom": 0.19, "pressure_gpa": -4.65, "bulk_modulus_gpa": 61.294, "shear_modulus_gpa": 51.842, "failures": [], "structure_from_the_learned_potential": {"cubic_cell_side_angstrom": 12.018, "positions_angstrom": {"C": [[9.223, 9.379, 0.696], [8.7, 10.728, 5.595], [10.883, 5.284, 7.327], [9.562, 8.028, 6.61], [11.682, 10.759, 1.933], [1.291, 10.873, 9.5], [1.87, 5.594, 3.186], [11.479, 9.338, 4.659], [9.524, 8.626, 9.556], [2.587, 7.861, 9.776], [2.136, 7.092, 0.675], [6.483, 8.234, 5.888], [11.465, 7.625, 2.021], [11.097, 6.278, 4.498], [0.148, 8.034, 8.271], [1.974, 9.005, 3.314], [1.802, 10.743, 6.152], [8.311, 5.994, 8.597], [11.985, 8.977, 11.326], [0.961, 1.091, 7.429], [11.051, 10.664, 7.426], [11.48, 4.25, 2.079], [8.234, 5.731, 5.372], [11.47, 0.233, 4.715], [8.8, 8.274, 3.687], [10.185, 11.366, 10.351]], "H": [[1.793, 11.75, 2.893], [7.28, 5.541, 11.904], [4.738, 9.081, 3.939], [2.016, 1.271, 4.803], [6.075, 6.531, 10.162], [4.079, 7.257, 2.65], [8.915, 6.709, 1.345], [6.433, 6.734, 3.525], [9.3, 4.582, 0.566], [6.682, 8.273, 0.616], [11.686, 6.281, 11.733], [8.519, 1.522, 10.148], [2.816, 5.209, 8.796], [5.989, 10.788, 5.035], [10.078, 3.873, 4.695], [4.645, 7.679, 11.698]], "Si": [[2.325, 5.289, 11.947], [1.336, 7.524, 6.833], [8.57, 0.205, 10.88], [8.267, 4.152, 9.135], [8.61, 2.167, 2.769], [4.524, 2.605, 1.912], [0.185, 0.245, 2.958], [8.413, 0.507, 1.207], [9.535, 7.934, 1.899], [1.701, 4.321, 4.675], [5.244, 9.526, 5.269], [2.957, 11.677, 10.178], [6.714, 10.785, 10.469], [0.1, 9.2, 2.901], [9.794, 10.79, 1.851], [1.01, 8.955, 9.717], [4.711, 0.26, 3.074], [7.756, 9.205, 9.067], [7.3, 9.629, 0.446], [2.966, 10.392, 0.238], [8.279, 0.225, 6.821], [8.026, 9.175, 6.652], [6.771, 11.153, 2.262], [2.699, 1.796, 7.845], [10.578, 8.881, 7.954], [9.621, 4.165, 2.159], [8.925, 2.449, 6.14], [0.459, 2.19, 10.763], [0.605, 10.488, 0.314], [6.098, 1.099, 7.293], [0.615, 3.74, 0.634], [11.984, 11.894, 10.678], [4.245, 3.503, 11.509], [3.529, 10.203, 6.813], [3.34, 8.069, 7.962], [1.098, 0.481, 5.656], [2.601, 7.258, 2.542], [0.815, 11.212, 7.752], [7.199, 4.143, 5.458], [0.187, 2.877, 3.243], [8.444, 10.202, 3.751], [12.0, 5.966, 2.889], [2.962, 10.581, 2.617], [10.643, 10.772, 5.559], [10.082, 11.898, 8.475], [10.434, 1.829, 4.446], [10.293, 7.965, 4.865], [5.145, 1.627, 5.054], [10.176, 9.544, 11.018], [0.11, 5.639, 5.953], [9.594, 5.227, 4.243], [3.522, 3.227, 5.977], [9.194, 6.233, 6.978], [5.301, 4.632, 6.808], [9.573, 6.757, 9.827], [10.182, 3.572, 7.804], [1.953, 6.013, 9.717], [5.419, 7.07, 7.137], [2.522, 4.017, 2.132], [2.729, 2.064, 10.276], [11.679, 6.26, 8.832], [8.574, 5.184, 11.268], [11.565, 1.827, 8.476], [7.401, 7.239, 4.534], [6.442, 2.941, 3.537], [3.24, 8.133, 11.544], [0.276, 7.48, 0.359], [1.28, 9.204, 5.192], [6.105, 3.219, 8.587], [4.251, 11.952, 8.176], [6.791, 7.048, 8.964]]}}, "structure_relaxed_by_dft": {"cubic_cell_side_angstrom": 12.018, "positions_angstrom": {"C": [[9.218, 9.375, 0.703], [8.69, 10.718, 5.612], [10.897, 5.288, 7.35], [9.559, 8.022, 6.626], [11.686, 10.773, 1.937], [1.285, 10.887, 9.501], [1.876, 5.582, 3.139], [11.464, 9.332, 4.67], [9.519, 8.617, 9.555], [2.591, 7.882, 9.782], [2.06, 7.198, 0.685], [6.468, 8.195, 5.896], [11.432, 7.635, 2.034], [11.1, 6.27, 4.506], [0.153, 8.033, 8.279], [1.953, 9.015, 3.33], [1.789, 10.739, 6.149], [8.302, 5.988, 8.623], [11.956, 9.012, 11.318], [0.923, 1.093, 7.407], [11.043, 10.665, 7.431], [11.442, 4.27, 2.082], [8.238, 5.708, 5.408], [11.454, 0.234, 4.713], [8.785, 8.258, 3.698], [10.187, 11.394, 10.361]], "H": [[1.799, 11.782, 2.986], [7.296, 5.55, 11.979], [4.741, 9.081, 3.91], [1.998, 1.272, 4.785], [6.077, 6.556, 10.199], [4.065, 7.294, 2.6], [8.885, 6.688, 1.372], [6.454, 6.645, 3.528], [9.292, 4.548, 0.543], [6.68, 8.278, 0.608], [11.631, 6.342, 11.727], [8.521, 1.548, 10.187], [2.848, 5.205, 8.835], [5.984, 10.754, 5.054], [10.06, 3.85, 4.689], [4.611, 7.673, 11.757]], "Si": [[2.264, 5.417, 12.016], [1.331, 7.519, 6.83], [8.558, 0.218, 10.895], [8.257, 4.14, 9.167], [8.601, 2.162, 2.783], [4.677, 2.594, 1.78], [0.195, 0.247, 2.961], [8.4, 0.522, 1.207], [9.51, 7.927, 1.909], [1.704, 4.318, 4.634], [5.234, 9.49, 5.263], [2.973, 11.669, 10.144], [6.707, 10.803, 10.491], [0.073, 9.208, 2.915], [9.784, 10.8, 1.852], [1.004, 8.972, 9.723], [4.726, 0.289, 3.047], [7.741, 9.209, 9.08], [7.292, 9.636, 0.45], [2.974, 10.425, 0.226], [8.282, 0.224, 6.835], [8.019, 9.153, 6.665], [6.774, 11.135, 2.266], [2.693, 1.753, 7.769], [10.583, 8.878, 7.957], [9.601, 4.169, 2.193], [8.909, 2.448, 6.162], [0.535, 2.199, 10.729], [0.599, 10.505, 0.31], [6.107, 1.063, 7.32], [0.577, 3.831, 0.606], [12.003, 11.915, 10.679], [4.609, 3.407, 10.976], [3.519, 10.174, 6.797], [3.337, 8.057, 7.965], [1.086, 0.472, 5.65], [2.579, 7.288, 2.537], [0.802, 11.214, 7.754], [7.195, 4.114, 5.491], [0.18, 2.905, 3.252], [8.437, 10.199, 3.759], [11.984, 5.972, 2.877], [2.962, 10.567, 2.628], [10.635, 10.766, 5.567], [10.084, 11.908, 8.487], [10.435, 1.853, 4.461], [10.282, 7.957, 4.876], [5.162, 1.585, 5.059], [10.153, 9.566, 11.01], [0.121, 5.619, 5.951], [9.592, 5.224, 4.264], [3.536, 3.19, 5.943], [9.2, 6.235, 7.005], [5.317, 4.543, 6.902], [9.59, 6.751, 9.839], [10.168, 3.576, 7.824], [1.985, 6.016, 9.748], [5.404, 7.011, 7.156], [2.646, 4.083, 1.914], [2.811, 2.038, 10.136], [11.696, 6.249, 8.861], [8.568, 5.196, 11.289], [11.558, 1.857, 8.488], [7.395, 7.205, 4.541], [6.456, 2.925, 3.56], [3.225, 8.169, 11.559], [0.218, 7.539, 0.361], [1.258, 9.204, 5.199], [6.071, 3.115, 8.778], [4.241, 11.923, 8.143], [6.78, 7.057, 8.982]]}}, "run_times": ["melt and quenches on learned NEPs in LAMMPS, and an anneal on PET-MAD-S 1.6, 6 runs (113 to 114 atoms): 3,546 to 5,545 s each on 4 vCPUs (AMD EPYC, Intel Xeon).", "r²SCAN+rVV10 relaxation in VASP, 6 runs (113 to 114 atoms): 397 to 948 s each on 16 vCPUs (AMD EPYC, Intel Xeon).", "r²SCAN response to a field in VASP, with no result, 2 runs: 58 to 70 s each on 16 vCPUs (Intel Xeon).", "r²SCAN+rVV10 elastic constants in VASP, 6 runs (113 to 114 atoms): 725 to 1,796 s each on 16 vCPUs (AMD EPYC, Intel Xeon).", "HSE06 levels in VASP, 4 runs (113 to 114 atoms): 88 to 147 s each on 16 vCPUs (AMD EPYC, Intel Xeon).", "r²SCAN optical spectrum in VASP, 4 runs (113 to 114 atoms): 326 to 613 s each on 16 vCPUs (AMD EPYC, Intel Xeon).", "r²SCAN response to a field in VASP, 2 runs (113 to 114 atoms): 1,040 to 1,189 s each on 16 vCPUs (AMD EPYC, Intel Xeon).", "r²SCAN+rVV10 force constants in VASP, 2 runs (113 to 114 atoms): 672 to 820 s each on 16 vCPUs (AMD EPYC)."]}